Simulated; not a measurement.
{"material": "amorphous B₀.₉Be₀.₁O₁.₄₅ on GaN", "family": "amorphous insulators on GaN and silicon carbide", "design": {"channel": "GaN", "host": "B", "guest": "Be", "share": 0.1, "nitrogen": 0}, "what": "one cell of amorphous B₀.₉Be₀.₁O₁.₄₅", "formula": "Be5B48O77", "method": "Quenched from the melt with the learned potential PET-MAD, which also gave the vibrations, and relaxed with its cell in r²SCAN (our DFT code). The gap with vibrations is from one snapshot, so its difference from the gap at rest is noisy. A gap is at Γ. It passes over one filled level for every 20 anions, and up to as many empty ones that are spread over fewer than ten atoms. The optical permittivity is from r²SCAN in VASP.", "check_against_measurements": {"summary": "Barriers for holes were compared with 18 photoemission values from three groups, mostly of simple oxides on GaN. A change of insulator within one group's values was 0.63 eV off, against 1.03 eV for predicting no change, but among the metal oxides alone it was hardly better than predicting no change. Barriers for electrons failed the same check (1.6 eV off, no better than no change), and oxynitrides, the interface's own dipole and the other properties are unchecked.", "properties": {"barrier for holes": {"bar": "missed, with an error in a change of 0.63 eV, where 0.5 was allowed and predicting no change gives 1.03", "least_change_taken_as_resolved": "0.65 eV"}}, "failed": {"barrier for electrons": "an error in a change of 1.63 eV, against a bar of 0.50 and 1.60 for predicting no change"}}, "known_limit": "Against 12 measured cases on GaN and SiC, ten of this method's conduction edges were within about 0.8 eV, as often high as low. MgO's was about 3 eV too low, and that of an oxide of Al and Ti 1.5 eV too high. So a change in the barrier for electrons between insulators was no better than predicting none.", "caveats": ["By our own rule, a cell is partly crystallised if its cations' strongest Bragg peak is over half a perfect crystal's. Glassy ones have 0.15 to 0.4 of it, and some lie between.", "The hybrid's gaps of these glasses can miss those of real films by about 2 eV either way. Silica's is 9.9 eV against a measured 8.9 (Afanas'ev and Stesmans, 2000), and MgO's barriers on GaN are 2.3 eV for holes and 0.1 for electrons, against a measured 1.2 and 2.8 (Supardan and colleagues, 2019)."], "quench_ps": 13.8, "partly_crystallised": false, "density_g_cm3": 1.513, "optical_permittivity_zz": 1.952, "gap_ev": {"r2scan": 5.924, "hse06": 6.914, "dielectric_dependent_pbe0": 10.223, "dielectric_dependent_pbe0_with_vibrations": 10.022}, "cations": {"B": {"anions_around": 2.979, "median_bond_angstrom": 1.366}, "Be": {"anions_around": 3.4, "median_bond_angstrom": 1.543}}, "largest_force_left_ev_angstrom": 0.028, "structure_from_learned_potential": {"lattice_angstrom": [[12.429, 0.0, 0.0], [0.0, 12.429, 0.0], [0.0, 0.0, 12.429]], "sites_fractional": [["O", 0.4752, 0.5676, 0.1222], ["O", 0.7792, 0.986, 0.2822], ["B", 0.3401, 0.5178, 0.3766], ["O", 0.8152, 0.9057, 0.1126], ["O", 0.7907, 0.8703, 0.9278], ["B", 0.3581, 0.817, 0.7871], ["O", 0.2319, 0.8845, 0.3674], ["O", 0.1121, 0.6729, 0.3569], ["O", 0.75, 0.6012, 0.2378], ["B", 0.8987, 0.8066, 0.7239], ["O", 0.3817, 0.2971, 0.15], ["B", 0.0808, 0.1515, 0.7754], ["O", 0.9083, 0.0088, 0.9813], ["B", 0.2399, 0.1244, 0.2454], ["O", 0.7002, 0.1095, 0.7082], ["B", 0.0468, 0.7289, 0.4267], ["O", 0.774, 0.2821, 0.7458], ["B", 0.1387, 0.0963, 0.4179], ["B", 0.9603, 0.9936, 0.7611], ["O", 0.7738, 0.9007, 0.4496], ["B", 0.4647, 0.5598, 0.5224], ["B", 0.4499, 0.6037, 0.0222], ["B", 0.0738, 0.336, 0.8591], ["B", 0.3981, 0.2198, 0.2246], ["O", 0.8867, 0.4606, 0.4924], ["O", 0.4859, 0.6622, 0.2872], ["B", 0.9848, 0.6438, 0.081], ["O", 0.0703, 0.7074, 0.1007], ["O", 0.3187, 0.4127, 0.0189], ["B", 0.0741, 0.7957, 0.1701], ["B", 0.1532, 0.572, 0.3477], ["O", 0.7807, 0.5227, 0.0566], ["O", 0.1762, 0.8345, 0.1893], ["O", 0.1148, 0.1957, 0.47], ["O", 0.6466, 0.1654, 0.0875], ["O", 0.4228, 0.4941, 0.4427], ["O", 0.8841, 0.0811, 0.1555], ["O", 0.7922, 0.4441, 0.6571], ["B", 0.6378, 0.5819, 0.4293], ["B", 0.0758, 0.2839, 0.4054], ["B", 0.0681, 0.6008, 0.734], ["Be", 0.1292, 0.2403, 0.5936], ["O", 0.0704, 0.8305, 0.458], ["Be", 0.8719, 0.7995, 0.1821], ["O", 0.8769, 0.0502, 0.7162], ["B", 0.2989, 0.3603, 0.1128], ["B", 0.7578, 0.7931, 0.8601], ["O", 0.1452, 0.3213, 0.3316], ["O", 0.6587, 0.7429, 0.8846], ["O", 0.2015, 0.3745, 0.1615], ["O", 0.2676, 0.8879, 0.8048], ["O", 0.9852, 0.8377, 0.2122], ["O", 0.6926, 0.69, 0.07], ["O", 0.9569, 0.6778, 0.463], ["B", 0.7785, 0.622, 0.1031], ["B", 0.8257, 0.9951, 0.187], ["O", 0.809, 0.7607, 0.7715], ["O", 0.24, 0.544, 0.4109], ["O", 0.7439, 0.3405, 0.0257], ["O", 0.3985, 0.605, 0.5938], ["Be", 0.1659, 0.0702, 0.0577], ["O", 0.0555, 0.2288, 0.8521], ["B", 0.2786, 0.5121, 0.9897], ["O", 0.5084, 0.6561, 0.7415], ["B", 0.1455, 0.9047, 0.4311], ["B", 0.9103, 0.3532, 0.4962], ["B", 0.0751, 0.4895, 0.9879], ["O", 0.0368, 0.6575, 0.8078], ["B", 0.2378, 0.9465, 0.8832], ["Be", 0.709, 0.2309, 0.9924], ["O", 0.711, 0.1732, 0.8876], ["B", 0.7054, 0.499, 0.2678], ["O", 0.3431, 0.7486, 0.7024], ["O", 0.5054, 0.181, 0.2312], ["O", 0.1394, 0.172, 0.6879], ["O", 0.0948, 0.5394, 0.6518], ["O", 0.5729, 0.5823, 0.516], ["O", 0.5275, 0.6594, 0.9652], ["O", 0.6239, 0.8825, 0.3293], ["O", 0.3613, 0.5175, 0.2657], ["B", 0.839, 0.9293, 0.0039], ["O", 0.9725, 0.314, 0.4139], ["B", 0.1101, 0.4274, 0.6697], ["B", 0.4296, 0.7541, 0.317], ["B", 0.5782, 0.1761, 0.1583], ["B", 0.7041, 0.9085, 0.5333], ["O", 0.7885, 0.7843, 0.2815], ["O", 0.2478, 0.1011, 0.1421], ["O", 0.8802, 0.6822, 0.1107], ["O", 0.0487, 0.0473, 0.7955], ["O", 0.1102, 0.4, 0.7761], ["B", 0.9528, 0.0684, 0.0673], ["B", 0.4217, 0.6709, 0.6814], ["O", 0.4625, 0.8149, 0.4007], ["B", 0.7725, 0.0318, 0.6835], ["O", 0.212, 0.0042, 0.9597], ["O", 0.6541, 0.4928, 0.3645], ["B", 0.8105, 0.3348, 0.6602], ["O", 0.9292, 0.7752, 0.6234], ["O", 0.1548, 0.0964, 0.3106], ["O", 0.8319, 0.6154, 0.5919], ["B", 0.9038, 0.6918, 0.5587], ["B", 0.7471, 0.4232, 0.0903], ["O", 0.8721, 0.289, 0.5775], ["B", 0.5628, 0.8595, 0.417], ["O", 0.1329, 0.0059, 0.4765], ["O", 0.1149, 0.5021, 0.2722], ["B", 0.745, 0.6903, 0.3108], ["O", 0.0515, 0.1032, 0.0672], ["O", 0.3388, 0.7721, 0.2578], ["B", 0.8363, 0.5076, 0.5797], ["O", 0.7122, 0.4162, 0.1998], ["B", 0.4392, 0.583, 0.2244], ["O", 0.1745, 0.5363, 0.9763], ["Be", 0.5229, 0.7291, 0.8367], ["O", 0.7417, 0.9397, 0.632], ["B", 0.1528, 0.3997, 0.2554], ["O", 0.3538, 0.5918, 0.9726], ["O", 0.0535, 0.3869, 0.9545], ["B", 0.7297, 0.1874, 0.7839], ["B", 0.6323, 0.695, 0.9821], ["O", 0.327, 0.1776, 0.2942], ["O", 0.443, 0.8227, 0.8508], ["O", 0.9569, 0.8848, 0.7731], ["B", 0.7365, 0.8992, 0.3419], ["O", 0.5967, 0.8822, 0.5195], ["O", 0.6943, 0.6744, 0.4059], ["O", 0.1202, 0.3622, 0.5856], ["O", 0.9935, 0.5449, 0.0366], ["B", 0.2458, 0.8306, 0.2724]]}, "structure_after_r2scan": {"lattice_angstrom": [[12.269, 0.379, 0.265], [0.379, 12.729, -0.602], [0.265, -0.602, 12.665]], "sites_fractional": [["O", 0.4926, 0.6261, 0.1475], ["O", 0.8266, 0.9587, 0.3101], ["B", 0.3475, 0.5301, 0.3714], ["O", 0.8475, 0.8901, 0.1296], ["O", 0.8011, 0.8571, 0.9531], ["B", 0.3684, 0.8096, 0.803], ["O", 0.2019, 0.8744, 0.3626], ["O", 0.1247, 0.6606, 0.3762], ["O", 0.7646, 0.595, 0.2181], ["B", 0.8967, 0.8153, 0.7291], ["O", 0.3848, 0.3177, 0.1963], ["B", 0.0867, 0.134, 0.7488], ["O", 0.8994, 0.0067, 0.0033], ["B", 0.2365, 0.1353, 0.2421], ["O", 0.7203, 0.1278, 0.6706], ["B", 0.0399, 0.7191, 0.4322], ["O", 0.7076, 0.3133, 0.7197], ["B", 0.1016, 0.0881, 0.3902], ["B", 0.9661, 0.9942, 0.7661], ["O", 0.802, 0.8688, 0.4606], ["B", 0.4818, 0.5599, 0.513], ["B", 0.4687, 0.6198, 0.0439], ["B", 0.1006, 0.3125, 0.8506], ["B", 0.3971, 0.223, 0.2351], ["O", 0.8413, 0.4711, 0.484], ["O", 0.4838, 0.6994, 0.3252], ["B", 0.0126, 0.6145, 0.077], ["O", 0.1003, 0.6688, 0.102], ["O", 0.3468, 0.4298, 0.0702], ["B", 0.1041, 0.7614, 0.1691], ["B", 0.1474, 0.5542, 0.3631], ["O", 0.8049, 0.5168, 0.0316], ["O", 0.2084, 0.793, 0.1827], ["O", 0.0608, 0.1901, 0.4413], ["O", 0.6275, 0.2014, 0.0542], ["O", 0.4335, 0.5066, 0.4296], ["O", 0.9074, 0.0614, 0.1866], ["O", 0.7603, 0.4693, 0.6568], ["B", 0.648, 0.5822, 0.4073], ["B", 0.0253, 0.2726, 0.3786], ["B", 0.0009, 0.5819, 0.7684], ["Be", 0.0621, 0.2277, 0.5713], ["O", 0.0379, 0.8258, 0.4478], ["Be", 0.8998, 0.7789, 0.1825], ["O", 0.8803, 0.0606, 0.7416], ["B", 0.3069, 0.3787, 0.1509], ["B", 0.7607, 0.7988, 0.8723], ["O", 0.0975, 0.2965, 0.3014], ["O", 0.6651, 0.7474, 0.8963], ["O", 0.1999, 0.3912, 0.184], ["O", 0.2775, 0.8877, 0.8165], ["O", 0.0137, 0.8115, 0.2139], ["O", 0.7188, 0.6889, 0.0635], ["O", 0.9578, 0.6639, 0.4723], ["B", 0.8018, 0.614, 0.0874], ["B", 0.8608, 0.9732, 0.2131], ["O", 0.8008, 0.7832, 0.7727], ["O", 0.2432, 0.5123, 0.4001], ["O", 0.7531, 0.3445, 0.982], ["O", 0.4218, 0.5945, 0.6008], ["Be", 0.155, 0.1039, 0.0557], ["O", 0.1125, 0.2066, 0.8311], ["B", 0.3081, 0.5106, 0.0151], ["O", 0.5258, 0.6426, 0.7524], ["B", 0.1016, 0.8988, 0.4108], ["B", 0.8596, 0.3638, 0.4794], ["B", 0.1175, 0.4606, 0.9861], ["O", 0.9856, 0.644, 0.8477], ["B", 0.2418, 0.9565, 0.8909], ["Be", 0.6902, 0.2498, 0.9549], ["O", 0.6762, 0.1943, 0.8485], ["B", 0.704, 0.5045, 0.2325], ["O", 0.361, 0.7405, 0.7155], ["O", 0.5026, 0.1711, 0.2092], ["O", 0.0875, 0.1509, 0.6469], ["O", 0.0155, 0.5179, 0.6808], ["O", 0.5904, 0.5808, 0.5001], ["O", 0.5475, 0.6545, 0.9752], ["O", 0.6567, 0.8804, 0.341], ["O", 0.3657, 0.5654, 0.272], ["B", 0.8508, 0.9186, 0.0247], ["O", 0.9245, 0.3177, 0.3944], ["B", 0.0463, 0.4083, 0.6809], ["B", 0.444, 0.8042, 0.3367], ["B", 0.5661, 0.1906, 0.1307], ["B", 0.7326, 0.9123, 0.5405], ["O", 0.8157, 0.7659, 0.2828], ["O", 0.2337, 0.1398, 0.1385], ["O", 0.9064, 0.6632, 0.1036], ["O", 0.0642, 0.0361, 0.7813], ["O", 0.0727, 0.3832, 0.7791], ["B", 0.9506, 0.0675, 0.0836], ["B", 0.4419, 0.6586, 0.692], ["O", 0.4794, 0.8726, 0.4137], ["B", 0.7903, 0.044, 0.6829], ["O", 0.2101, 0.0225, 0.9647], ["O", 0.6466, 0.5025, 0.3259], ["B", 0.7583, 0.3608, 0.6433], ["O", 0.9395, 0.7648, 0.6361], ["O", 0.1638, 0.0826, 0.3007], ["O", 0.8201, 0.6285, 0.6012], ["B", 0.9024, 0.687, 0.5683], ["B", 0.7556, 0.4265, 0.0522], ["O", 0.8128, 0.3068, 0.5533], ["B", 0.5872, 0.8907, 0.4279], ["O", 0.0665, 0.0038, 0.4349], ["O", 0.0808, 0.4853, 0.3135], ["B", 0.7648, 0.6782, 0.3015], ["O", 0.0337, 0.1232, 0.0638], ["O", 0.3673, 0.8302, 0.267], ["B", 0.8056, 0.5244, 0.5806], ["O", 0.7037, 0.4267, 0.1547], ["B", 0.4453, 0.6299, 0.2473], ["O", 0.21, 0.5138, 0.9719], ["Be", 0.5329, 0.7176, 0.8511], ["O", 0.7767, 0.9455, 0.635], ["B", 0.1256, 0.3899, 0.2667], ["O", 0.3771, 0.5889, 0.9985], ["O", 0.1167, 0.3561, 0.9509], ["B", 0.7019, 0.2114, 0.7489], ["B", 0.6493, 0.6952, 0.9865], ["O", 0.3256, 0.1757, 0.2947], ["O", 0.4463, 0.8108, 0.8721], ["O", 0.955, 0.8908, 0.7791], ["B", 0.7723, 0.8755, 0.3545], ["O", 0.6214, 0.9201, 0.5277], ["O", 0.7124, 0.6654, 0.3944], ["O", 0.044, 0.347, 0.5907], ["O", 0.0248, 0.5122, 0.0343], ["B", 0.2555, 0.8339, 0.2713]]}, "run_times": ["r²SCAN and HSE06 on the channel's crystal in our DFT code (4 atoms): 11 s on 16 vCPUs (Intel Xeon).", "melt, quench and vibrations of the glass with PET-MAD, 6 runs (130 atoms): 5,224 to 5,422 s each on 4 vCPUs (AMD EPYC).", "r²SCAN relaxation of the glass in our DFT code, 6 runs (130 atoms): 311 to 1,021 s each on 16 vCPUs (AMD EPYC, Intel Xeon).", "levels of the glass in our DFT code, once with HSE06 and twice with dielectric-dependent PBE0, 6 runs (130 atoms): 217 to 581 s each on 16 vCPUs (AMD EPYC, Intel Xeon).", "melt and quench of the insulator on the channel with PET-MAD, 10 runs (319 atoms): 1,572 to 3,678 s each on 16 vCPUs (AMD EPYC).", "r²SCAN relaxation of the stack in our DFT code, 10 runs (409 atoms): 523 to 881 s each on 16 vCPUs (AMD EPYC, Intel Xeon)."]}